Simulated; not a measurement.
{"formula": "NbFe4Pt5", "space_group": "P4/mmm", "property": "magnetocrystalline anisotropy and orbital moments", "method": {"name": "r²SCAN with spin–orbit coupling, in the projected form, by second variation, summed by tetrahedra", "program": "dft", "known_error": "On 20 ferromagnetic metals in our tests, given their measured structures and orders, it had the measured easy direction for 16 and the anisotropy constant within a factor of two for 10, but another order can reverse its sign. r²SCAN has no unique form for spins that can tilt. On 60 random magnets with small cells, in the DFT code but with smearing, older PAW data and coarser k-meshes, the spin–orbit part in its multicollinear form, which we trust less, differed from the projected form's by a median of 21%, and had the other sign for 6. In the projected form, second variation came within 10% of self-consistent runs for 56 of the 58 of those that had both."}, "notes": ["These values belong to the calculated collinear order, which may well not be the real one, and another order would have others.", "In the calculated order, spins are parallel out to 7.80 Å, and opposed in all of the Fe1–Fe1 pairs at 7.85 Å and in none of the Fe1–Fe2 pairs at 7.87 Å. An element's sites are numbered as they come in the structure. The real crystal's pattern can be another.", "With so heavy an element, second variation can be a third off a self-consistent result.", "The anisotropy is for 0 K, and includes the dipolar energy. We haven't tested the orbital moments against measurements.", "The remaining notes are on the crystal's structure and ground state.", "r²SCAN puts the magnetic metals Cr, Fe and Co too low in energy beside many of their compounds, so one that has been made can seem unstable, most of all where that element is among its competing phases.", "r²SCAN can give a metal moments that are too large, or that the real one lacks, and can choose the wrong order."], "caution": "The crystal's structure or ground state is in some doubt; see the notes after the results.", "structure": {"cell": {"a": 2.758, "c": 18.899}, "sites": [["Nb", "1a", 0, 0, 0], ["Fe", "2g", 0, 0, 0.2076], ["Fe", "2g", 0, 0, 0.4026], ["Pt", "1d", 0.5, 0.5, 0.5], ["Pt", "2h", 0.5, 0.5, 0.1081], ["Pt", "2h", 0.5, 0.5, 0.305]], "relaxed_in": "r²SCAN", "starting_structure": "a calculated one from the Alexandria database"}, "values": {"anisotropy_constant_MJ_per_m3": 6.44, "anisotropy_energy_meV_per_magnetic_atom": 1.4, "easy_axis": "c", "direction_is_clear_of_the_k_point_error": true, "orbital_moments_μB": {"spins along c": {"Fe1": 0.062, "Fe2": 0.066, "Pt1": 0.082, "Pt2": 0.036, "Pt3": 0.081}, "spins along a": {"Fe1": 0.071, "Fe2": 0.072, "Pt1": 0.088, "Pt2": 0.036, "Pt3": 0.083}}}, "ground_state": {"method": "r²SCAN", "program": "dft", "energy_above_hull_meV_per_atom": 34, "magnetic_order": "antiferromagnetic", "kind_of_order_is_decided_in_this_method": false}, "notes_on_the_results": {"notes": ["Spin–orbit coupling is added to the collinear state by second variation. In r²SCAN the spin moments within atomic spheres are Fe1 ±3.30, Fe2 ±3.32, Pt1 ±0.43, Pt2 ±0.22, Pt3 ±0.42 μB. The magnetic atoms are taken to be those of Fe1 and Fe2.", "The easy axis is c. Spins at right angles to it, along a, cost 1.45 meV per magnetic atom more, so K = 6.44 MJ/m³, to within about 0.21 from the k-points and how they are summed.", "In meV per magnetic atom, the energy along a less that along c is made of +1.62 from spin–orbit coupling in second variation with smearing, +0.02 from removing the smearing and −0.19 from the dipolar fields between the atoms (without a sample's shape). Half the change in each element's spin–orbit energy is Nb +0.02, Fe −0.38, Pt +1.88. That splits what two elements cause together equally between them, and would add up to the first part if second order were exact.", "Orbital moments are means over a site's atoms, projected on orthogonalised (Löwdin) atomic orbitals, in second variation, and positive where parallel to the atom's spin.", "The dipolar part is summed over the spin density of the run without spin–orbit coupling. It leaves out each atom's field on itself, taking an atom to be all the points that lie nearest to it.", "In its projected form, r²SCAN sees the spin density only along the direction that is being tested, so a tilt of the spins away from that direction has no exchange field.", "The finest k-mesh has 1,568 points. The directions' energies are summed on it by tetrahedra, which have no smearing but converge more slowly with the k-mesh. The density, the spin and orbital moments and the elements' shares have a Gaussian smearing of 0.1 eV. The PAW data and the cutoff, of 627 eV, are the defaults of the DFT code.", "The remaining notes are on the crystal's structure and ground state.", "The magnetic order is undecided, since the lowest states are too close to rank with confidence."]}, "run_times": {"this_property": ["r²SCAN single point (20 atoms, 196 k-points, spin-polarised): 51 s on 8 vCPUs (Intel Xeon).", "NumPy and SciPy, dipolar sum over the spin density: 11 s on 8 vCPUs (Intel Xeon).", "r²SCAN single point with force-theorem magnetic anisotropy, continued from the converged state, 2 runs (20 atoms, 196 k-points, spin-polarised): 3.5 min and 12 min (1,568-point k-mesh for the non-self-consistent bands) on 8 vCPUs (Intel Xeon).", "Together these used 2.2 vCPU-hours."]}}